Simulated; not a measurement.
{"formula": "Cs6PbS4", "space_group": "P6_3mc", "property": "spin–orbit splittings at the band edges", "method": {"name": "r²SCAN with spin–orbit coupling", "program": "dft", "known_error": "In our tests on 11 semiconductors with no atom heavier than tellurium, r²SCAN's split-off energies were typically 5% under the measured ones (in Carrier and Wei, arXiv:cond-mat/0403409), while its gaps are usually too narrow, and its spin splittings have had only one test against measurement (Sakano et al., arXiv:1205.3005)."}, "notes": ["The bands, and so the gap, were made self-consistent with spin–orbit coupling, with no atom moved.", "The ground state's gap with the coupling is from another run, whose band edges were sought in another way.", "Coordinates of k are in the reciprocal axes of the conventional cell."], "caution": "The crystal's structure or ground state is in some doubt; see the notes after the results.", "structure": {"cell": {"a": 11.214, "c": 7.949}, "sites": [["Cs", "6c", 0.1477, 0.8523, 0], ["Cs", "6c", 0.4731, 0.5269, 0.3039], ["Pb", "2b", "1/3", "2/3", 0.6754], ["S", "2b", "1/3", "2/3", 0.0205], ["S", "6c", 0.1898, 0.8102, 0.5804]], "relaxed_in": "r²SCAN+rVV10", "starting_structure": "a guess, made by putting other elements into another crystal's structure, and relaxing or resizing it with learned potentials"}, "values": {"r²SCAN_gap_without_the_coupling_eV": 2.12, "r²SCAN_gap_with_the_coupling_eV": 2.03, "valence_top_at": "near k = (0.33, 0.33, 0.33)", "conduction_bottom_at": "near k = (0.33, 0.29, 0)", "valence_spin_splitting_meV": 0, "conduction_spin_splitting_meV": 4}, "ground_state": {"method": "r²SCAN+rVV10", "program": "dft", "energy_above_hull_meV_per_atom": 0, "magnetic_order": "none"}, "notes_on_the_results": {"notes": ["Without the coupling, neither edge is a threefold level that lies clear of the other bands, so no split-off energy is given.", "Spins at the valence edge: the band's two branches lie within 1 meV of each other. The edge is a valley away from the k-points at which time reversal makes them meet, so it has no linear coefficient.", "Spins at the conduction edge: the band's two branches lie 4.3 meV apart. The edge lies 0.164 Å⁻¹ from M, where time reversal makes them meet, and 22 meV lower than the band there. That is more than the splitting, so the edge has been moved by something else, and no linear coefficient describes it. Close to M the band's branches part by 2αk, with α of 0.13 eV Å along [2 1 0], 0.08 along [0 1 0], and next to nothing at right angles to both, which doesn't count as the edge's.", "The remaining notes are on the crystal's structure and ground state.", "Spin–orbit coupling narrows the gap in r²SCAN+rVV10 little, if at all. In our tests on such compounds of Pb, Bi or Po, that gap was typically 20 to 30% narrower than HSE06's, which may itself be too wide."]}, "run_times": {"this_property": ["r²SCAN single point, 2 runs (22 atoms): 22 s (12 k-points) and 66 s (80 k-points) on 4 vCPUs (Intel Xeon).", "r²SCAN single point with band energies, 2 runs (22 atoms, 12 k-points): 11 s (bands at 25 k-points) and 25 s (bands at 18 k-points) on 16 vCPUs.", "r²SCAN single point with band energies (22 atoms, 12 k-points, bands at 8 k-points): 42 s on 4 vCPUs (Intel Xeon).", "r²SCAN+SOC single point with band energies (22 atoms, 12 k-points, with a search for the band edges over many further k-points): 2.9 min on 16 vCPUs (Intel Xeon).", "Together these used 65 vCPU-minutes."]}}